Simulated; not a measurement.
{"formula": "C16H16N2O4S", "space_group": "P2_1", "property": "orbital make-up of the electronic states", "method": {"name": "r²SCAN+rVV10, with Löwdin's projections of the states", "program": "our DFT code", "known_error": "In our tests on 61 crystals, our DFT code and VASP agreed within 0.05 eV on a centre and 1 point on a share nine times in ten, but another choice of orbitals often changes a share by 10 to 60% of itself, and typically moves a centre by 0.1 eV, or by 0.3 for an early metal's d and 0.7 for a metal's p."}, "notes": ["Our DFT code projects the states on free atoms' orbitals, made orthogonal by Löwdin's method, and our own script averages over energy, so counts and shares are approximate.", "A shell's centre is the mean energy of the middle 80% of its filled states, over all its element's atoms, and its marks are the means around their 10% and 90% points. Its count includes its share of the bonds, so a formally empty shell has one too.", "Energies are from the valence-band top, and states are counted down to −12 eV. A shell may have gaps between its marks, so its centre is a mean and needn't be a level. Weight in a distant band can pull a mark far out, and the centre too.", "The shares of the highest filled and the lowest empty state are means over any states that are degenerate with them. Those within 0.3 eV can differ, since a flatter band nearby can outweigh that state.", "The rest of the states lies in shells that aren't named, such as most elements' outer s, or in no orbital, as between the atoms.", "The remaining notes are on the crystal's structure and ground state.", "In a crystal of molecules, the gap in r²SCAN+rVV10 was typically 35 to 45% narrower than by G₀W₀ in our tests."], "caution": "Some of these results are doubtful; see the notes after them.", "structure": {"cell": {"a": 7.542, "b": 7.311, "c": 13.692, "beta": 94.68}, "sites": [["C", "2a", 0.036, 0, 0.0939], ["C", "2a", 0.0257, 0.2027, 0.8441], ["C", "2a", 0.0933, 0.8443, 0.145], ["C", "2a", 0.1401, 0.5159, 0.9434], ["C", "2a", 0.1495, 0.1993, 0.4859], ["C", "2a", 0.1916, 0.1005, 0.404], ["C", "2a", 0.2033, 0.2159, 0.8809], ["C", "2a", 0.2234, 0.1499, 0.5785], ["C", "2a", 0.2594, 0.375, 0.9301], ["C", "2a", 0.2683, 0.6405, 0.6904], ["C", "2a", 0.3073, 0.9522, 0.4152], ["C", "2a", 0.3423, 0.0039, 0.5897], ["C", "2a", 0.3839, 0.9049, 0.5075], ["C", "2a", 0.3976, 0.7768, 0.7374], ["C", "2a", 0.4284, 0.9544, 0.6877], ["C", "2a", 0.4522, 0.1973, 0.1966], ["H", "2a", 0.0594, 0.3151, 0.4778], ["H", "2a", 0.1295, 0.1088, 0.0834], ["H", "2a", 0.1341, 0.1394, 0.3318], ["H", "2a", 0.1635, 0.7082, 0.6447], ["H", "2a", 0.1871, 0.6388, 0.9811], ["H", "2a", 0.1883, 0.2248, 0.6426], ["H", "2a", 0.2309, 0.8266, 0.1725], ["H", "2a", 0.2082, 0.5606, 0.7465], ["H", "2a", 0.3383, 0.5472, 0.6444], ["H", "2a", 0.3372, 0.8713, 0.3522], ["H", "2a", 0.3577, 0.3017, 0.169], ["H", "2a", 0.3977, 0.3869, 0.9577], ["H", "2a", 0.3811, 0.0993, 0.239], ["H", "2a", 0.4408, 0.5137, 0.2934], ["H", "2a", 0.475, 0.79, 0.5162], ["H", "2a", 0.5024, 0.1256, 0.1347], ["O", "2a", 0.0268, 0.3925, 0.16], ["O", "2a", 0.1345, 0.5563, 0.283], ["O", "2a", 0.3451, 0.9127, 0.9511], ["O", "2a", 0.4625, 0.6369, 0.1244], ["N", "2a", 0.049, 0.5372, 0.2038], ["N", "2a", 0.3103, 0.9491, 0.7682], ["S", "2a", 0.3684, 0.044, 0.8748]], "relaxed_in": "r²SCAN+rVV10", "starting_structure": "a measured one from the Crystallography Open Database"}, "values": {"filled_shells": {"C 2p": {"electrons_per_atom": 2.9, "centre_eV": -4.11, "lower_mark_eV": -8.7, "upper_mark_eV": -0.6}, "H 1s": {"electrons_per_atom": 0.7, "centre_eV": -4.87, "lower_mark_eV": -9.4, "upper_mark_eV": -2.3}, "O 2p": {"electrons_per_atom": 4.6, "centre_eV": -3.22, "lower_mark_eV": -7.6, "upper_mark_eV": -1.1}, "N 2p": {"electrons_per_atom": 2.6, "centre_eV": -4.89, "lower_mark_eV": -8.7, "upper_mark_eV": -0.7}, "S 3p": {"electrons_per_atom": 1.5, "centre_eV": -6.77, "lower_mark_eV": -10.1, "upper_mark_eV": -3.6}}, "shares_within_0.3_eV_of_the_valence_band_top_percent": {"C 2p": 91, "N 2p": 4, "O 2p": 2, "H 1s": 2, "the rest": 1}, "shares_within_0.3_eV_of_the_conduction_band_bottom_percent": {"O 2p": 47, "N 2p": 30, "C 2p": 18, "H 1s": 1, "the rest": 3}, "shares_of_the_highest_filled_state_percent": {"C 2p": 97, "H 1s": 1, "N 2p": 1}, "shares_of_the_lowest_empty_state_percent": {"O 2p": 47, "N 2p": 31, "C 2p": 17, "H 1s": 1, "the rest": 3}}, "ground_state": {"method": "r²SCAN+rVV10", "program": "our DFT code", "energy_above_hull_meV_per_atom": 333, "magnetic_order": "none"}, "notes_on_the_results": {"notes": ["What a shell has below the lowest energy that is counted, as in the 2s bands of N, O and F, is left out, so its count can be short. That limit may run through a band here, so the marks and centres of S 3p may depend on it."]}, "run_times": {"this_property": ["Our DFT code, r²SCAN+rVV10 single point with density of states (78 atoms, 48 k-points, 256-point k-mesh for the density of states): 15 min on 16 vCPUs (Intel Xeon)."]}}